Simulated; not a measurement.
{"formula": "ZrV2O7", "space_group": "Pa-3", "property": "core-level shift in X-ray photoemission", "of": {"line": "V 2p", "reference": "vanadium, in space group 229"}, "method": {"name": "r²SCAN without spin–orbit coupling, with a core electron taken out of one atom in a supercell of 40 atoms, and the valence electrons relaxed (ΔSCF). Our own script subtracts the reference crystal's result", "program": "VASP 6.6.1, with our DFT code and pydefect 0.10.1 for a charged supercell's images", "known_error": "In our tests on 16 lines of oxides with a gap, 11 shifts were 0.4 to 1.5 eV above the measured ones, by 1.1 on average, and the others, which were Ti's and those of the narrow-gap Bi₂O₂Se, were up to 0.8 below them."}, "notes": ["The hole leaves the supercell charged. The screening part includes a correction of +0.59 eV for its periodic images, with the electrons' permittivity of 3.9 that our DFT code gives in r²SCAN.", "Counted from the valence band's top, as the known error's measurements of such crystals are too, a shift tells as much of that top as of the atom's charge. Counted from the Fermi level, as most spectra are, the line would lie higher by up to that top's real distance from the conduction band. The top is r²SCAN's, whose error differs between kinds of state, so a small shift between two crystals with unlike tops may be the functional's.", "A positive shift is a higher binding energy than the reference's. The initial-state part is from the level's depth in the ground state, and the screening part is positive where the hole is screened less well than in the reference. Satellites, vibrations and surfaces are left out.", "The level's depth is from the crystal's own cell, and the screening part from two runs of the supercell with the same settings, with the hole and without. There the hole's atom is a species of its own, and the others may have softer PAW files.", "The reference was calculated at its measured structure.", "The remaining notes are on the crystal's structure and ground state.", "In our tests on thirteen oxides of pentavalent V, the gap in r²SCAN was from 13% narrower than the measured one to 30% wider, and more often wider."], "values": {"binding_energy_from_the_valence_band_top_eV": 514.42, "binding_energy_shift_eV": 2.32, "initial_state_part_eV": 0.26, "screening_part_eV": 2.07, "counted_from": "the valence band's top", "reference_counted_from": "the Fermi level"}, "structure": {"cell": {"a": 8.914}, "sites": [["Zr", "4a", 0, 0, 0], ["V", "8c", 0.3858, 0.3858, 0.3858], ["O", "4b", 0.5, 0.5, 0.5], ["O", "24d", 0.0635, 0.7051, 0.4082]], "relaxed_in": "r²SCAN", "starting_structure": "a calculated one from the Materials Project"}, "ground_state": {"method": "r²SCAN", "program": "our DFT code", "energy_above_hull_meV_per_atom": 0, "magnetic_order": "none"}, "run_times": {"this_property": ["Our DFT code, r²SCAN DFPT permittivity and Born charges with their ground state (40 atoms, 32 k-points): 4.4 min on 16 vCPUs (Intel Xeon).", "pydefect, image-charge correction: 2 s on 4 vCPUs (Intel Xeon).", "Its runs, timed or not, include those on its reference."]}}